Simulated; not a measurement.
{"formula": "MgIn2S4", "space_group": "Imma", "property": "an insulator's quasiparticle gap, as photoemission measures it", "method": {"name": "a repeat of G₀W₀, starting from the crystal as relaxed in r²SCAN", "program": "VASP 6.6.1", "settings": {"start": "r²SCAN"}, "as_run": ["G₀W₀ was repeated only on a coarser k-mesh and with the smaller bases, with no estimate of the repeat's own error. The corrections for finer meshes and for the largest basis are our DFT code's in both results, and are unchecked."], "by_quantity": ["band gap, least direct gap: G₀W₀ from r²SCAN"], "the_first_calculation_in_general": "One step of many-body perturbation theory corrects a starting functional's band edges for screened exchange and correlation. Excitons, phonons and spin–orbit coupling, which usually lower absorption edges, are left out. Started from r²SCAN it averaged 0.1 eV above 24 simple solids' measured gaps, and started from HSE06 0.3, scattering by 0.2. From r²SCAN, shallow filled d levels left gaps too narrow, by 1.4 eV in CuCl and 0.5 in ZnO, probably partly because our basis is incomplete. Our DFT code calculates the quasiparticle levels. Our own scripts extrapolate them in plane waves and k-points, interpolate the corrections onto the crystal's denser bands, and for heavy atoms may estimate spin–orbit coupling from its effect in r²SCAN.", "caveats": ["The real crystal is a cubic spinel that is mostly inverse, with Mg and In mixed on the octahedral sites. This is an ordered model of the wholly inverse one, in Imma, whose a and b axes lie at 45° to the cube's."]}, "caution": "Some of these results are doubtful; see the notes after them.", "values": {"band_gap_by_G₀W₀_from_r²SCAN_in_eV": 2.34, "least_direct_gap_by_G₀W₀_from_r²SCAN_in_eV": 2.37, "excess_of_the_least_direct_gap_over_the_band_gap_by_G₀W₀_from_r²SCAN_in_eV": 0.03}, "structure": {"cell": {"a": 7.662, "b": 7.579, "c": 10.729}, "sites": [["Mg", "4a", 0, 0, 0], ["In", "4c", 0.25, 0.25, 0.25], ["In", "4e", 0, 0.25, 0.6152], ["S", "8h", 0, 0.0121, 0.2417], ["S", "8i", 0.2283, 0.25, 0.0083]], "relaxed_in": "r²SCAN", "starting_structure": "a guess, made by putting its elements into the structure of NiFe2O4 from the Materials Project"}, "notes_on_the_results": {"notes": ["VASP repeated G₀W₀ from r²SCAN on the ground state's structure, with its own PAW files, on 8 k-points. A band edge lies off that mesh, so the two codes are taken to differ there as they do on it. VASP also repeated the runs that extrapolate the basis, up to a cutoff of 165 eV in the screening, on a coarse mesh. The corrections for finer meshes and higher cutoffs are our DFT code's.", "Band gap by G₀W₀: 2.34 eV with VASP's runs in place of those of our DFT code, against 2.27 from our DFT code alone. The least direct gap is 2.37 eV, against 2.29.", "G₀W₀ was repeated only on a coarser k-mesh and with the smaller bases, with no estimate of the repeat's own error. The corrections for finer meshes and for the largest basis are our DFT code's in both results, and are unchecked."]}, "run_times": {"this_calculation": ["VASP, G₀W₀@r²SCAN quasiparticle energies with their ground state, 3 runs (14 atoms): from 3.0 min (1 k-point, 784 bands, 100 eV screening cutoff) to 22 min (2×2×2 k-mesh, 784 bands, 100 eV screening cutoff) on 16 vCPUs, summing to 28 min.", "VASP, G₀W₀@r²SCAN quasiparticle energies with their ground state (14 atoms, 1 k-point, 1,560 bands, 165 eV screening cutoff): 4.8 min on 60 vCPUs (AMD EPYC).", "Together these used 12 vCPU-hours."]}}